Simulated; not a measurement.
{"formula": "TlScMo2O8", "space_group": "P-3m1", "property": "Seebeck coefficient against doping and temperature", "of": {"carriers": "holes"}, "method": {"name": "Boltzmann equation at a constant relaxation time, on r²SCAN's bands with spin–orbit coupling", "program": "The DFT code and BoltzTraP2 26.3.1", "known_error": "In our only tests with gaps over 1 eV in r²SCAN, on three oxides and TiCoSb, whose gaps reach 2.2 eV, it fell short of all 14 measured coefficients, typically by a third."}, "notes": ["BoltzTraP2 interpolated the bands from 127 k-points that symmetry leaves distinct, and misses further points near the edges by about 2 meV.", "Each mass is that of one parabolic band with as many holes and the same conductivity or Seebeck coefficient.", "The values without an axis are for grains of all orientations side by side.", "While one sign of carrier conducts, the coefficient depends on how the relaxation time changes with energy, and not on its length. The second set of values has scattering in proportion to the density of states, which in doped crystals missed measurements by more, nearly always falling short, and sometimes had the wrong sign.", "Doping only moves the Fermi level in the static crystal's bands, which is crude at 10²¹ per cm³. Phonon drag and polarons are left out, and whether the crystal can be so doped or so heated isn't calculated.", "The remaining notes are on the crystal's structure and ground state.", "A real form can lie above another if it is made at high pressure or temperature. DFT can also misrank two forms, as r²SCAN puts rutile above anatase, and hcp Co above bcc.", "In a wide-gap oxide of Ti, V, Nb, Ta, Mo or W, the gap in r²SCAN is typically 0 to 15% below the measured edge of absorption, by our tests."], "caution": "Some of these results are doubtful; see the notes after them.", "values": {"net_doping_per_cm3": [1e+18, 1e+19, 1e+20, 1e+21], "seebeck_coefficient_microvolt_per_K": {"300 K": [645, 448, 262, 111], "600 K": [754, 555, 359, 172], "900 K": [810, 612, 414, 222]}, "seebeck_coefficient_with_scattering_by_density_of_states_microvolt_per_K": {"300 K": [532, 335, 150, 49], "600 K": [662, 464, 270, 101], "900 K": [732, 534, 337, 150]}, "seebeck_coefficient_by_axis_microvolt_per_K": {"a": {"300 K": [602, 405, 218, 61], "600 K": [766, 568, 375, 223], "900 K": [882, 684, 488, 308]}, "c": {"300 K": [657, 460, 274, 119], "600 K": [751, 553, 355, 163], "900 K": [790, 592, 394, 196]}}, "conductivity_over_relaxation_time_1e18_per_ohm_m_s": {"300 K": [0.016, 0.15, 1.5, 11], "600 K": [0.0097, 0.097, 0.95, 8.1], "900 K": [0.0067, 0.067, 0.67, 6.0]}, "conductivity_over_relaxation_time_by_axis_1e18_per_ohm_m_s": {"a": {"300 K": [0.0051, 0.05, 0.45, 2.2], "600 K": [0.0025, 0.025, 0.24, 2.0], "900 K": [0.0022, 0.022, 0.22, 2.1]}, "c": {"300 K": [0.036, 0.36, 3.5, 29], "600 K": [0.024, 0.24, 2.4, 20], "900 K": [0.016, 0.16, 1.6, 14]}}, "fermi_level_below_the_valence_band_top_eV": {"300 K": [-0.12, -0.06, 0.0, 0.09], "600 K": [-0.33, -0.21, -0.09, 0.05], "900 K": [-0.56, -0.38, -0.2, -0.01]}, "conductivity_mass_in_electron_masses": {"300 K": [1.8, 1.8, 1.9, 2.5], "600 K": [2.9, 2.9, 3.0, 3.5], "900 K": [4.2, 4.2, 4.2, 4.7]}, "seebeck_mass_in_electron_masses": {"300 K": [3.2, 3.3, 3.5, 4.1], "600 K": [3.8, 3.8, 3.8, 3.8], "900 K": [3.9, 3.9, 3.9, 3.9]}, "highest_power_factor_over_relaxation_time_1e10_W_per_m_K2_s": {"300 K": 15, "600 K": 24, "900 K": 30}, "doping_at_that_power_factor_per_cm3": {"300 K": 6e+20, "600 K": 9e+20, "900 K": 1e+21}, "seebeck_coefficient_at_that_power_factor_microvolt_per_K": {"300 K": 147, "600 K": 181, "900 K": 222}, "gap_of_these_bands_eV": 3.9}, "structure": {"cell": {"a": 5.815, "c": 7.42}, "sites": [["Tl", "1a", 0, 0, 0], ["Sc", "1b", 0, 0, 0.5], ["Mo", "2d", "1/3", "2/3", 0.2545], ["O", "2d", "1/3", "2/3", 0.0225], ["O", "6i", 0.1658, 0.8342, 0.3311]], "relaxed_in": "r²SCAN", "starting_structure": "a calculated one from the Materials Project"}, "ground_state": {"method": "r²SCAN", "program": "dft", "energy_above_hull_meV_per_atom": 7, "magnetic_order": "none"}, "notes_on_the_results": {"notes": ["The bands have a gap of 3.90 eV, against a gap of 3.93 eV without spin–orbit coupling.", "Within 0.3 eV of their top, the valence bands have maxima at A (one valley), at H (2 valleys, 0.05 eV lower), at a point near k = (0, 0, 0.33) (2 valleys, 0.18 eV lower), at M (3 valleys, 0.19 eV lower) and further off at other points. Here k is in the reciprocal axes of the conventional cell. Valleys with a barrier of under 15 meV between them count as one.", "The highest power factor is sought among the dopings of 10¹⁷ to 10²¹ per cm³ that give the coefficient the carriers' own sign, and leave the Fermi level within 0.5 eV of the gap. At 900 K it is still rising at one of those limits.", "The remaining notes are on the crystal's structure and ground state.", "The crystal lies 7 meV per atom above another structure of this formula, one from the Materials Project in space group Pnma."]}, "run_times": {"this_property": ["r²SCAN+SOC single point with band energies, 2 runs (12 atoms, 48 k-points): 11 s (bands at 31 k-points) and 27 s (bands at 132 k-points) on 16 vCPUs (AMD EPYC).", "BoltzTraP2, band interpolation and Boltzmann transport (12 atoms, 14 bands, 127 irreducible k-points): 4 s on 4 vCPUs (AMD EPYC).", "BoltzTraP2, band interpolation and search for valleys (12 atoms, 14 bands, 127 irreducible k-points): 2 s on 4 vCPUs (AMD EPYC).", "Together these used 11 vCPU-minutes."]}}